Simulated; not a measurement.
{"formula": "Ag2RuF8", "space_group": "C2/m", "property": "plasma frequency and Fermi velocity", "method": {"name": "r²SCAN", "program": "The DFT code and BoltzTraP2 26.3.1", "known_error": "In our tests on 28 metals, its plasma frequencies missed the measured ones by 13% in the median and were mostly too high, most of all in the magnets Fe and FeSn, at 1.7 and 2.6 times the measured."}, "notes": ["BoltzTraP2 interpolated the bands from 490 irreducible k-points. The sums over the Fermi surface are at 300 K, without spin–orbit coupling. The plasma frequency is Drude's, unscreened. All electrons are taken to have one mean free path λ, which isn't calculated. Correlations that make electrons heavier are left out.", "These are the figures of the magnetic order that is given, and can change much with that order.", "The remaining notes are on the crystal's structure and ground state.", "Without a U, r²SCAN can turn an insulating oxide or halide with moments into a metal.", "r²SCAN can give a metal moments that are too large, or that the real one lacks, and can choose the wrong order."], "caution": "Some of these results are doubtful; see the notes after them.", "structure": {"cell": {"a": 9.942, "b": 7.578, "c": 4.384, "beta": 91.17}, "sites": [["Ag", "4i", 0.3758, 0, 0.2441], ["Ru", "2a", 0, 0, 0], ["F", "4i", 0.1488, 0, 0.271], ["F", "4i", 0.395, 0, 0.7448], ["F", "8j", 0.0859, 0.1765, 0.7785]], "relaxed_in": "r²SCAN", "starting_structure": "a calculated one from the Alexandria database"}, "values": {"plasma_frequency_eV": 1.64, "rms_fermi_velocity_1e5_m_per_s": 4.02, "resistivity_times_mean_free_path_1e-16_ohm_m2": 72.7, "lowest_plasma_frequency_eV": 0.01, "highest_plasma_frequency_eV": 2.84, "resistivity_times_mean_free_path_along_best_axis_1e-16_ohm_m2": 24.4, "resistivity_times_mean_free_path_along_worst_axis_1e-16_ohm_m2": null}, "ground_state": {"method": "r²SCAN", "program": "dft", "energy_above_hull_meV_per_atom": 42, "magnetic_order": "antiferromagnetic", "kind_of_order_is_decided_in_this_method": false}, "notes_on_the_results": {"notes": ["The plasma frequency is 2.84 eV along c, 0.19 along a and 0.01 along b, with a root mean square of 1.64. On their own k-mesh, these sums have 0.096 states per eV and atom at the Fermi level.", "The resistivity times λ is 24.4 × 10⁻¹⁶ Ω m² along c, 5500 along a and over 100000 along b, with a harmonic mean of 72.7. A product of over 999 isn't given as a value, since it is only rough, and the k-mesh's noise can make it far too low.", "A plasma frequency under 0.2 eV may be mostly the k-mesh's noise.", "Its free electrons move almost only along one direction. Such a metal often opens a gap by a Peierls distortion, which needs a larger cell or less symmetry than the relaxation allows.", "The remaining notes are on the crystal's structure and ground state.", "The magnetic order is undecided, since the lowest states are too close to rank with confidence.", "The ground state leaves out spin–orbit coupling, which is strong on Ru, and can change or remove the moments, and with them the order and any gap."]}, "run_times": {"this_property": ["r²SCAN single point with band energies, 6 runs (22 atoms, 270 k-points, spin-polarised): from 32 s (bands at 74 k-points) to 78 s (bands at 320 k-points) on 16 vCPUs (AMD EPYC), summing to 6.1 min.", "BoltzTraP2, band interpolation and Boltzmann transport, 3 runs (22 atoms, 8 bands): from 3 s (74 irreducible k-points) to 3 s (490 irreducible k-points) on 4 vCPUs (AMD EPYC), summing to 9 s.", "Together these used 99 vCPU-minutes."]}}